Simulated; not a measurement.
{"material": "amorphous Mo₄₉W₂₀Hf₁₈Al₁₃", "family": "amorphous metals", "design": {"base": "Mo", "second": "Hf", "second_percent": 18, "third": "Al", "third_percent": 13, "fourth": "W", "fourth_percent": 20}, "nominal_atomic_percent": {"Al": 13.0, "Hf": 18.0, "Mo": 49.0, "W": 20.0}, "method": "The learned potential PET-MAD-S 1.6 cooled 6 melts of about 100 atoms (starting temperature 2900 to 3600 K) at 31 to 280 K/ps, with its pressure corrected to DFT's, to 45% of their starting temperature, and then to 300 K in a few ps. r²SCAN then relaxed each glass's atoms and volume at 0 K. So fast a quench leaves more disorder than a real glass has, and the composition may really crystallise or unmix. VASP then calculated the cells in r²SCAN at one k-point, without spin. A cell counts as relaxed if no force is over 0.15 eV/Å. For the moduli, our DFT code relaxed the atoms of each cell further, to a tolerance of 0.01 eV/Å, in r²SCAN at one k-point, at VASP's volume and with spin treated as in VASP. In the cells that gave moduli, atoms moved by up to 0.27 Å, so some of the moduli are of a slightly different structure from the other values'. Our DFT code then relaxed the atoms again under each of six strains, at ±1%. A cell gives no moduli if an atom then moves by over 0.15 Å. The cells that stay elastic may be stiffer than the others. A standard error from two or three cells can be far too small. One k-point is coarse for a metal, so a finer mesh could move the moduli either way. The moduli are Voigt's averages, an upper bound. Neighbours are counted within the mean of their solid-angle shells, and their means are over the atoms. The mean bond length averages each kind of bond's median. The formation energy is from the elements' crystals and molecules, whose runs had their own cutoff and k-meshes, with no correction.", "check_against_measurements": {"summary": "Against measurements on amorphous metals, this method's mean error, and its root-mean-square error in a change, were: density 3% high and 9% (31 cases); Young's modulus 9% low and 17% (58 cases, and 2 with no value). Over amorphous materials of all sorts, they were 1% high and 2% for 50 bond lengths, and 1% high and 13% for 53 coordination numbers. No formation energy or thermal conductivity was compared. Magnetisations were compared almost only for alloys rich in Fe, Co and Ni. The spins start parallel, so a dilute alloy can keep a moment here and really be no ferromagnet, as Co₄₅Y₅₅ did, with 0.12 T. Moduli for which DFT relaxed the atoms under strain, as here, weren't compared with measurements. In those that were, a learned potential proposed how the atoms shift, which relaxes them less fully, and so gives stiffer values. So this record's method is probably further below measured moduli, on average, than that comparison shows.", "properties": {"density": {"bar": "missed, with an error in a change of 9%, against a bar of 5.5% and 80% for predicting no change", "least_change_taken_as_resolved": "10%"}, "Young's modulus": {"bar": "unchecked", "least_change_taken_as_resolved": "22%"}}}, "density_g_per_cm3": {"mean": 11.642, "standard_error": 0.041, "cells": 6}, "youngs_modulus_gpa": {"mean": 132.505, "standard_error": 7.23, "cells": 3}, "mean_coordination": {"mean": 12.72, "standard_error": 0.012, "cells": 6}, "mean_bond_length_angstrom": {"mean": 2.916, "standard_error": 0.001, "cells": 6}, "formation_energy_ev_per_atom": {"mean": 0.138, "standard_error": 0.005, "cells": 6}, "reuss_lower_bound_on_youngs_modulus_gpa": 124.768, "neighbours": {"Al": {"Al": {"number": 1.026, "median_distance_angstrom": 2.757}, "Hf": {"number": 2.5, "median_distance_angstrom": 2.962}, "Mo": {"number": 6.308, "median_distance_angstrom": 2.783}, "W": {"number": 2.0, "median_distance_angstrom": 2.791}}, "Hf": {"Al": {"number": 1.806, "median_distance_angstrom": 2.962}, "Hf": {"number": 2.13, "median_distance_angstrom": 3.21}, "Mo": {"number": 7.259, "median_distance_angstrom": 3.055}, "W": {"number": 2.824, "median_distance_angstrom": 3.044}}, "Mo": {"Al": {"number": 1.673, "median_distance_angstrom": 2.783}, "Hf": {"number": 2.667, "median_distance_angstrom": 3.055}, "Mo": {"number": 5.789, "median_distance_angstrom": 2.87}, "W": {"number": 2.405, "median_distance_angstrom": 2.838}}, "W": {"Al": {"number": 1.3, "median_distance_angstrom": 2.791}, "Hf": {"number": 2.542, "median_distance_angstrom": 3.044}, "Mo": {"number": 5.892, "median_distance_angstrom": 2.838}, "W": {"number": 2.85, "median_distance_angstrom": 2.883}}}, "notes_on_the_results": {"remarks": ["1 of the 6 melts showed Bragg peaks at first, and ended amorphous only when cooled again, faster.", "Cell 2 gave no elastic constants. An atom moved by over 0.15 Å under a strain of 1%, which doesn't count as elastic.", "Cell 4 gave no elastic constants. An atom moved by over 0.15 Å under a strain of 1%, which doesn't count as elastic.", "Cell 5 gave no elastic constants. An atom moved by over 0.15 Å under a strain of 1%, which doesn't count as elastic."]}, "run_times": ["tight r²SCAN relaxation in our DFT code, 6 runs (98 to 102 atoms): 36 to 84 s each on 16 vCPUs (AMD EPYC).", "r²SCAN relaxations in our DFT code at a strain of each sign, 23 runs (98 to 102 atoms): 69 to 348 s each on 16 vCPUs (AMD EPYC, Intel Xeon)."]}